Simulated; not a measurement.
{"formula": "C14H16CoN6O4S2", "space_group": "P-1", "property": "electric field gradients and quadrupole couplings", "method": {"name": "r²SCAN+rVV10", "program": "dft", "known_error": "In our tests on 74 crystals, none a known magnet or with a U, 83 quadrupole couplings lay typically 10% from the measured ones, but small ones can be far off, and in four salts with nearly degenerate d orbitals Fe's Mössbauer splittings were mostly 1.6 to 3 times too large."}, "notes": ["The gradients are for atoms at rest. Vzz is the tensor's principal value of largest size. A coupling is the size of eQVzz/h, for the isotope's tabulated quadrupole moment Q (Stone, IAEA, INDC(NDS)-0833, 2021). A site's number counts its element's sites in the structure's order.", "The gradients are those of the magnetic state, whose order, uneven filling of the orbitals or slight distortion can give a site a gradient or an asymmetry that the structure's symmetry forbids. Where it makes a site's atoms differ, the largest is given. An NQR line leaves out the hyperfine field of that order, which would split it.", "Our tests had no ²H, and no ¹⁴N in a molecule. Where water or a CH₃, NH₃ or NH₄ group turns, a measured coupling is an average, and can be far smaller.", "The remaining notes are on the crystal's structure and ground state.", "Without a U, the gap in r²SCAN+rVV10 of a compound with moments on an open d shell can be several times too narrow.", "r²SCAN+rVV10 can choose the wrong magnetic order, or give one to a crystal that really has none."], "caution": "The crystal's structure or ground state is in some doubt; see the notes after the results.", "values": {"sites": {"Co": {"Vzz_1e21_V_per_m2": -12.4, "asymmetry": 0.79, "Vzz_axis": "at 53° to its shortest bond (to N)", "isotope": "59Co", "quadrupole_coupling_size_MHz": 126, "highest_NQR_line_MHz": 25.2}, "C1": {"Vzz_1e21_V_per_m2": 2.3, "asymmetry": 0.49}, "C2": {"Vzz_1e21_V_per_m2": 3.14, "asymmetry": 0.7}, "C3": {"Vzz_1e21_V_per_m2": 3.53, "asymmetry": 0.31}, "C4": {"Vzz_1e21_V_per_m2": 4.05, "asymmetry": 0.08}, "C5": {"Vzz_1e21_V_per_m2": 3.3, "asymmetry": 0.71}, "C6": {"Vzz_1e21_V_per_m2": 3.08, "asymmetry": 0.07}, "C7": {"Vzz_1e21_V_per_m2": -3.17, "asymmetry": 0.11}, "O1": {"Vzz_1e21_V_per_m2": -13.3, "asymmetry": 0.71, "isotope": "17O", "quadrupole_coupling_size_MHz": 8.21, "highest_NQR_line_MHz": 2.28}, "O2": {"Vzz_1e21_V_per_m2": -13.8, "asymmetry": 0.5, "isotope": "17O", "quadrupole_coupling_size_MHz": 8.57, "highest_NQR_line_MHz": 2.46}, "N1": {"Vzz_1e21_V_per_m2": -7.4, "asymmetry": 0.22, "isotope": "14N", "quadrupole_coupling_size_MHz": 3.66, "highest_NQR_line_MHz": 2.94}, "N2": {"Vzz_1e21_V_per_m2": -6.72, "asymmetry": 0.22, "isotope": "14N", "quadrupole_coupling_size_MHz": 3.32, "highest_NQR_line_MHz": 2.68}, "N3": {"Vzz_1e21_V_per_m2": -3.43, "asymmetry": 0.14, "isotope": "14N", "quadrupole_coupling_size_MHz": 1.7, "highest_NQR_line_MHz": 1.33}, "H1": {"Vzz_1e21_V_per_m2": 3.24, "asymmetry": 0.13, "isotope": "2H", "quadrupole_coupling_size_MHz": 0.224, "highest_NQR_line_MHz": 0.176}, "H2": {"Vzz_1e21_V_per_m2": 3.67, "asymmetry": 0.12, "isotope": "2H", "quadrupole_coupling_size_MHz": 0.253, "highest_NQR_line_MHz": 0.198}, "H3": {"Vzz_1e21_V_per_m2": 2.75, "asymmetry": 0.08, "isotope": "2H", "quadrupole_coupling_size_MHz": 0.19, "highest_NQR_line_MHz": 0.146}, "H4": {"Vzz_1e21_V_per_m2": 2.86, "asymmetry": 0.03, "isotope": "2H", "quadrupole_coupling_size_MHz": 0.197, "highest_NQR_line_MHz": 0.149}, "H5": {"Vzz_1e21_V_per_m2": 3.41, "asymmetry": 0.18, "isotope": "2H", "quadrupole_coupling_size_MHz": 0.236, "highest_NQR_line_MHz": 0.187}, "H6": {"Vzz_1e21_V_per_m2": 2.8, "asymmetry": 0.07, "isotope": "2H", "quadrupole_coupling_size_MHz": 0.194, "highest_NQR_line_MHz": 0.149}, "H7": {"Vzz_1e21_V_per_m2": 3.48, "asymmetry": 0.14, "isotope": "2H", "quadrupole_coupling_size_MHz": 0.24, "highest_NQR_line_MHz": 0.188}, "H8": {"Vzz_1e21_V_per_m2": 2.81, "asymmetry": 0.05, "isotope": "2H", "quadrupole_coupling_size_MHz": 0.194, "highest_NQR_line_MHz": 0.148}, "S": {"Vzz_1e21_V_per_m2": 21.7, "asymmetry": 0.1, "isotope": "33S", "quadrupole_coupling_size_MHz": 36.3, "highest_NQR_line_MHz": 18.2}}}, "structure": {"cell": {"a": 7.406, "b": 7.944, "c": 8.898, "alpha": 73.88, "beta": 70.25, "gamma": 65.64}, "sites": [["Co", "1a", 0, 0, 0], ["C", "2i", 0.0041, 0.2527, 0.3778], ["C", "2i", 0.0455, 0.1793, 0.2399], ["C", "2i", 0.1537, 0.3167, 0.4021], ["C", "2i", 0.1759, 0.7443, 0.5027], ["C", "2i", 0.2569, 0.8769, 0.6706], ["C", "2i", 0.31, 0.8076, 0.5284], ["C", "2i", 0.4337, 0.7656, 0.0701], ["O", "2i", 0.0521, 0.2401, 0.8587], ["O", "2i", 0.17, 0.3048, 0.5391], ["N", "2i", 0.081, 0.886, 0.7837], ["N", "2i", 0.2728, 0.3818, 0.2689], ["N", "2i", 0.2961, 0.8832, 0.0225], ["H", "2i", 0.0735, 0.2577, 0.7409], ["H", "2i", 0.1628, 0.2679, 0.8709], ["H", "2i", 0.188, 0.1657, 0.1469], ["H", "2i", 0.2096, 0.6923, 0.3923], ["H", "2i", 0.2473, 0.4122, 0.1578], ["H", "2i", 0.3566, 0.9277, 0.6966], ["H", "2i", 0.3805, 0.4232, 0.2782], ["H", "2i", 0.4549, 0.8015, 0.4408], ["S", "2i", 0.3769, 0.4019, 0.8642]], "relaxed_in": "r²SCAN+rVV10", "starting_structure": "a measured one from the Crystallography Open Database"}, "ground_state": {"method": "r²SCAN+rVV10", "program": "dft", "energy_above_hull_meV_per_atom": 189, "magnetic_order": "ferromagnetic", "kind_of_order_is_decided_in_this_method": false}, "notes_on_the_results": {"notes": ["By Löwdin's projections, Co's d orbitals hold 7.24 electrons, and dxy + dx²−y² − (dxz + dyz)/2 − dz² is −0.45, with z along the axis of Vzz. These counts move charge from anions to cations, so they compare only between sites with like neighbours, and to about 0.03 electron. A positive imbalance makes Vzz more positive, but uneven p orbitals, which aren't counted, often outweigh it.", "The remaining notes are on the crystal's structure and ground state.", "The magnetic order is undecided, since the lowest states are too close to rank with confidence. The spins lie 7.4 Å or more apart and hardly couple, so they would be paramagnetic at all but the lowest temperatures."]}, "run_times": {"this_property": ["r²SCAN+rVV10 single point with electric field gradients (43 atoms, 120 k-points, spin-polarised): 1.9 min on 16 vCPUs (Intel Xeon).", "r²SCAN+rVV10 single point (43 atoms, 120 k-points, spin-polarised): 2.0 min on 16 vCPUs (AMD EPYC).", "Together these used 62 vCPU-minutes."]}}